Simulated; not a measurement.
{"formula": "HgZn2Te3", "space_group": "Cc", "property": "phonon spectrum", "method": {"name": "harmonic phonons by finite displacements in r²SCAN+rVV10", "program": "The DFT code for the forces and phonopy 4.13 for the dynamical matrices, with our own scripts for the force constants, their interpolation and the sums", "known_error": "In our tests of r²SCAN on insulators without moments, the highest optical frequency at Γ, without any longitudinal shift, was typically 1.3% from the measured one (91 crystals) and the entropy at 298 K 1.2% (62), with nine in ten within about 6 and 4%, but one soft polar mode was 30% too low. Those tests had phonopy's usual interpolation, and not this one, which hasn't been tested against measurement. It's least sure for the softest sound waves, which it can make too stiff or too soft, and so for the displacements, above all in layers, chains or molecules."}, "notes": ["The force constants are from frozen waves at 6 distinct wavevectors, on a superlattice that is at least 15 Å across.", "The LO–TO splitting is from Born charges and ε∞ found by perturbation theory with r²SCAN.", "The optical frequencies at Γ are without the shift of the longitudinal modes.", "The sums over the modes are given whether or not the crystal survives to each temperature, and leave out anharmonicity and thermal expansion.", "An instability between the calculated wavevectors could be missed, as could a weak one to a uniform strain.", "The Debye temperature is that of a Debye spectrum with the same mean frequency, and can lie far from the usual one, which rests on the sound waves.", "Wavevectors q are in the reciprocal axes of the conventional cell. After ≡ comes the shortest equivalent one.", "The values leave out spin–orbit coupling.", "The remaining notes are on the crystal's structure and ground state.", "Without spin–orbit coupling, a narrow gap in r²SCAN+rVV10 of a compound of Sb, Te, Hg or Tl can be too wide as well as too narrow.", "With spin–orbit coupling a gap in r²SCAN+rVV10 is usually too narrow, so it needn't be nearer the real one than the gap without."], "structure": {"cell": {"a": 7.609, "b": 13.22, "c": 7.603, "beta": 109.23}, "sites": [["Hg", "4a", 0, 0.0868, 0], ["Zn", "4a", 0.0021, 0.2538, 0.5027], ["Zn", "4a", 0.0018, 0.417, 0.0013], ["Te", "4a", 0.1088, 0.418, 0.3689], ["Te", "4a", 0.1344, 0.2604, 0.871], ["Te", "4a", 0.1372, 0.0925, 0.3911]], "relaxed_in": "r²SCAN+rVV10", "starting_structure": "a calculated one from the Alexandria database"}, "values": {"has_imaginary_modes": false, "highest_frequency_cm-1": 199, "optical_frequencies_at_gamma_cm-1": [26, 27, 34, 37, 44, 49, 54, 57, 64, 67, 111, 112, 120, 122, 123, 127, 130, 134, 136, 138, 143, 164, 168, 171, 171, 173, 174, 176, 178, 179, 180, 186, 186], "highest_longitudinal_frequency_at_gamma_cm-1": 199, "frequencies_at_zone_boundary_cm-1": {"q = (1, 0, 0) ≡ (0, 1, 0)": [24, 26, 29, 29, 32, 35, 40, 45, 52, 55, 64, 65, 77, 82, 111, 112, 122, 130, 131, 134, 134, 136, 141, 141, 166, 168, 172, 173, 174, 175, 177, 180, 182, 184, 188, 190], "q = (0, 0, 1/2)": [24, 24, 26, 26, 35, 35, 51, 51, 55, 55, 61, 61, 83, 83, 113, 113, 124, 124, 129, 129, 133, 133, 140, 140, 167, 167, 172, 172, 174, 174, 180, 180, 185, 185, 188, 188], "q = (1/2, 1/2, 0)": [25, 31, 31, 33, 36, 39, 45, 50, 56, 58, 63, 67, 79, 87, 106, 112, 117, 118, 129, 132, 134, 136, 140, 143, 166, 170, 171, 174, 176, 178, 178, 180, 182, 182, 187, 189], "q = (1/2, 1/2, 1/2)": [25, 25, 28, 31, 34, 37, 43, 50, 52, 53, 55, 60, 88, 93, 102, 106, 122, 126, 130, 134, 135, 137, 140, 143, 169, 171, 173, 174, 174, 175, 177, 179, 180, 183, 188, 190], "q = (1, 0, 1/2) ≡ (0, 1, 1/2)": [27, 27, 33, 33, 40, 40, 50, 50, 56, 56, 62, 62, 94, 94, 103, 103, 114, 114, 130, 130, 135, 135, 143, 143, 169, 169, 174, 174, 178, 178, 181, 181, 182, 182, 185, 185]}, "dispersion_cm-1": {"(ζ, 0, 0)": {"ζ = 0": [0, 0, 0, 26, 27, 34, 37, 45, 49, 54, 57, 65, 67, 111, 113, 120, 122, 123, 128, 130, 134, 136, 140, 143, 164, 169, 171, 172, 173, 176, 178, 179, 179, 183, 186, 196], "ζ = 1/2*": [23, 27, 30, 33, 37, 39, 45, 47, 54, 60, 64, 67, 80, 95, 100, 113, 118, 119, 128, 131, 134, 137, 140, 143, 167, 167, 172, 174, 178, 178, 179, 180, 183, 183, 184, 189], "ζ = 1": [24, 26, 29, 29, 32, 35, 40, 45, 52, 55, 64, 65, 77, 82, 111, 112, 122, 130, 131, 134, 134, 136, 141, 141, 166, 168, 172, 173, 174, 175, 177, 180, 182, 184, 188, 190]}, "(0, ζ, 0)": {"ζ = 0": [0, 0, 0, 26, 27, 34, 37, 44, 50, 54, 57, 64, 67, 111, 111, 120, 122, 123, 127, 133, 134, 136, 138, 143, 166, 168, 171, 171, 173, 174, 176, 178, 180, 185, 186, 197], "ζ = 1/2*": [17, 24, 28, 31, 34, 37, 39, 43, 48, 52, 57, 61, 66, 102, 110, 114, 125, 128, 129, 131, 133, 138, 141, 142, 167, 169, 171, 173, 173, 174, 176, 180, 180, 185, 186, 194], "ζ = 1": [24, 26, 29, 29, 32, 35, 40, 45, 52, 55, 64, 65, 77, 82, 111, 112, 122, 130, 131, 134, 134, 136, 141, 141, 166, 168, 172, 173, 174, 175, 177, 180, 182, 184, 188, 190]}, "(0, 0, ζ)": {"ζ = 0": [0, 0, 0, 26, 27, 34, 38, 44, 49, 54, 57, 64, 67, 111, 112, 120, 123, 123, 130, 130, 136, 137, 138, 143, 164, 168, 171, 171, 173, 176, 176, 179, 180, 185, 186, 195], "ζ = 1/4*": [16, 16, 26, 27, 34, 35, 46, 48, 49, 56, 58, 61, 64, 105, 114, 118, 121, 122, 129, 131, 134, 135, 140, 141, 165, 168, 172, 172, 175, 176, 178, 179, 180, 185, 186, 193], "ζ = 1/2": [24, 24, 26, 26, 35, 35, 51, 51, 55, 55, 61, 61, 83, 83, 113, 113, 124, 124, 129, 129, 133, 133, 140, 140, 167, 167, 172, 172, 174, 174, 180, 180, 185, 185, 188, 188]}}, "density_of_states": {"bin_width_cm-1": 10, "percent_of_modes": [0, 0, 7, 9, 5, 8, 5, 1, 1, 2, 4, 5, 6, 10, 4, 0, 4, 18, 10, 1]}, "mean_frequency_cm-1": 113, "mean_frequency_by_element_cm-1": {"Hg": 62, "Zn": 137, "Te": 115}, "debye_temperature_of_the_mean_frequency_K": 218, "widest_gap_cm-1": 19, "branch_groups": [{"branches": 24, "range_cm-1": [0, 145], "kinetic_energy_percent": {"Te": 56, "Hg": 25, "Zn": 19}}, {"branches": 12, "range_cm-1": [164, 199], "kinetic_energy_percent": {"Zn": 62, "Te": 37}}], "zero_point_energy_meV_per_atom": 21.1, "vibrational_free_energy_meV_per_atom": {"50 K": 19, "100 K": 11, "200 K": -18, "298 K": -59, "600 K": -230, "1000 K": -515}, "vibrational_entropy_J_per_K_mol_atoms": {"50 K": 9.3, "100 K": 20.4, "200 K": 35.4, "298 K": 44.9, "600 K": 62.1, "1000 K": 74.7}, "isochoric_heat_capacity_J_per_K_mol_atoms": {"50 K": 12.0, "100 K": 19.5, "200 K": 23.3, "298 K": 24.2, "600 K": 24.8, "1000 K": 24.9}, "isochoric_specific_heat_at_298_K_J_per_g_K": 0.203, "mean_on_site_force_constant_N_per_m": {"Hg": 68, "Zn": 84, "Te": 119}, "rms_displacement_along_one_axis_at_298_K_Å": {"Hg": 0.164, "Zn": 0.131, "Te": 0.117}, "rms_displacement_along_one_axis_at_0_K_Å": {"Hg": 0.045, "Zn": 0.051, "Te": 0.04}, "rms_displacement_by_axis_at_298_K_Å": {"Hg": {"a": 0.162, "b": 0.164, "c": 0.168}, "Zn": {"a": 0.132, "b": 0.13, "c": 0.131}, "Te": {"a": 0.117, "b": 0.116, "c": 0.118}}}, "ground_state": {"method": "r²SCAN+rVV10", "program": "dft", "energy_above_hull_meV_per_atom": 4, "magnetic_order": "none"}, "notes_on_the_results": {"notes": ["For the interpolation, each force constant, apart from the dipoles' part, which is summed by Ewald's method, is shared among its pair's periodic images, with weights that fall as the seventh power of their distance, and the shares are then adjusted to meet Born and Huang's conditions of rotational invariance and zero stress. That leaves the modes at the superlattice's own wavevectors as they were calculated.", "The zone's boundary is listed only where a wave doubles the cell. The softest mode there has 69% of its kinetic energy on Hg and 28% on Te. Hg moves furthest.", "The dispersion's lines are in the reciprocal axes of the conventional cell, and run from Γ up to the wave that doubles the primitive cell. A point with * is interpolated, which is least sure for the lowest branches, and can make a real mode imaginary, or an imaginary one real. At ζ = 0 the longitudinal modes have their shift for that direction."]}, "run_times": {"this_property": ["r²SCAN+rVV10 single point, 163 runs: from 25 s (12 atoms, 192 k-points) to 2.7 min (24 atoms, 96 k-points) on 16 vCPUs, summing to 3.4 h.", "r²SCAN DFPT permittivity and Born charges with their ground state (12 atoms, 4×4×4 k-mesh, further k-points of its own for the field's response): 2.6 min on 16 vCPUs (AMD EPYC).", "phonopy, phonon spectrum and thermal properties from given force constants (12 atoms): 4 s on 4 vCPUs (AMD EPYC).", "phonopy, phonon spectrum and thermal properties from given force constants (12 atoms): 15 s on 1 vCPU (Intel Xeon).", "phonopy, phonon density of states from given force constants (12 atoms): 6 s on 1 vCPU (Intel Xeon).", "phonopy, phonon dispersion from given force constants (12 atoms): 1 s on 1 vCPU (Intel Xeon).", "Together these used 55 vCPU-hours."]}}